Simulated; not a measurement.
{"formula": "Ni2FeSe6", "space_group": "C2/m", "property": "Bader charges", "method": {"name": "r²SCAN+rVV10, with Bader's analysis of the density", "program": "our DFT code", "known_error": "In our tests on over 100 crystals, our DFT code's and VASP's mean charges of an element differed by 0.01 e in the median, and by about 0.3 e at most, in perchlorates, where our DFT code's match a calculation with all the electrons."}, "notes": ["Sites are numbered by element in the order of the structure's list, and are given only where an element's atoms differ by 0.05 e or more.", "A Bader charge is not an oxidation state: in a salt it's usually smaller, and in an alloy it also counts how the atoms share the space.", "Our own script averages the atoms' charges, and gives any maximum of the density on a bond between two like atoms of a non-metal or metalloid to those atoms.", "Electrons between the atoms, as in an electride, count as an atom's unless the density has a maximum there.", "The remaining notes are on the crystal's structure and ground state.", "Without a U, r²SCAN+rVV10 can turn an insulating sulfide or selenide with moments into a metal, as r²SCAN did GaV₄S₈ in our tests, though most such metals had no gap in HSE06 either.", "r²SCAN+rVV10 can give a metal moments that are too large, or that the real one lacks, and can choose the wrong order."], "caution": "The crystal's structure or ground state is in some doubt; see the notes after the results.", "values": {"mean_charges_e": {"Ni": 0.49, "Fe": 0.86, "Se": -0.31}, "charges_of_unlike_sites_e": {"Se1": -0.37, "Se2": -0.22, "Se3": -0.32}, "mean_basin_volumes_Å3": {"Ni": 10.4, "Fe": 10.3, "Se": 22.6}}, "structure": {"cell": {"a": 18.407, "b": 3.534, "c": 5.128, "beta": 90.29}, "sites": [["Ni", "4i", 0.3326, -0.5, 1.0039], ["Fe", "2b", 0, 0.5, 0], ["Se", "4i", -0.056, 0, 0.2529], ["Se", "4i", 0.2775, 0, 0.2398], ["Se", "4i", 0.3868, 0, 0.759]], "relaxed_in": "r²SCAN+rVV10", "starting_structure": "a calculated one from the Alexandria database"}, "ground_state": {"method": "r²SCAN+rVV10", "program": "our DFT code", "energy_above_hull_meV_per_atom": 42, "magnetic_order": "antiferromagnetic"}, "notes_on_the_results": {"notes": ["The remaining notes are on the crystal's structure and ground state.", "Against the structure on which the magnetic orders were first compared, the lowest one's relaxation strains the crystal by up to 19.9% and shifts atoms by up to 0.45 Å."]}, "run_times": {"this_property": ["Our DFT code, r²SCAN+rVV10 single point with Bader charges (18 atoms, 288 k-points, spin-polarised): 3.5 min on 16 vCPUs (AMD EPYC)."]}}